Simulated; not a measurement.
{"formula": "SrCrO4", "space_group": "P2_1/c", "property": "relaxed structure and ground state", "method": {"name": "vdW-DF2", "program": "VASP 6.6.1", "in_general": "The crystal is relaxed with density functional theory in VASP, a plane-wave PAW code, using vdW-DF2, a nonlocal van der Waals functional, with spin. DFT starts from a learned potential's guess (PET-MAD or PET-OMat) where that lies near the starting structure, and from the starting structure too where the guess goes far. A few collinear magnetic orders are tried wherever a moment survives, and the relaxation keeps the starting symmetry unless such an order lowers it. All this is at 0 K, for perfectly ordered crystals, without zero-point energy, spin–orbit coupling or a Hubbard U. VASP gives the energies, forces and stresses, and our own optimiser moves the atoms and the cell, with the stress corrected for the finite cutoff."}, "values": {"volume_Å3_per_atom": 15.33, "density_g_per_cm3": 3.67, "formation_energy_eV_per_atom": -2.764, "band_gap_eV": 2.56, "least_direct_gap_eV": 2.59, "magnetic_order": "none"}, "structure": {"cell": {"a": 6.923, "b": 7.547, "c": 8.777, "beta": 126.62}, "sites": [["Sr", "4e", 0.1741, 0.1553, 0.272], ["Cr", "4e", 0.3122, 0.6625, 0.1986], ["O", "4e", 0.124, 0.6621, 0.6188], ["O", "4e", 0.1955, 0.5038, 0.2557], ["O", "4e", 0.3335, 0.5968, 0.0276], ["O", "4e", 0.408, 0.2161, 0.1181]], "relaxed_in": "vdW-DF2", "starting_structure": "a measured one from the Crystallography Open Database", "before_relaxation": {"space_group": "P2_1/c", "cell": {"a": 6.741, "b": 7.375, "c": 8.591, "beta": 126.77}, "sites": [["Sr", "4e", 0.1699, 0.159, 0.2719], ["Cr", "4e", 0.3108, 0.6649, 0.1977], ["O", "4e", 0.1177, 0.6627, 0.6201], ["O", "4e", 0.2022, 0.5055, 0.2584], ["O", "4e", 0.3275, 0.6012, 0.0256], ["O", "4e", 0.4105, 0.2179, 0.1224]]}}, "measured": ["Measured at an unlisted temperature: a = 6.741 Å, b = 7.375 Å, c = 8.591 Å and β = 126.77° (Effenberger and Pertlik, Zeitschrift für Kristallographie, 1986; COD 9014695). The relaxed volume is 7.6% larger. In the measured cell, the relaxed fractional coordinates put every atom within 0.05 Å of its measured place."], "notes_on_the_results": {"notes": ["Relaxed SrCrO₄: space group P2_1/c, 24 atoms in the primitive cell, 15.33 Å³ per atom, 3.67 g/cm³", "Neighbours: Sr has 9 O at 2.63 to 3.07 Å [1 more O at 3.43 Å]. Cr has 4 O (2 at 1.67, 1 at 1.68 and 1 at 1.69 Å) [CrO₄ tetrahedron, angles 105 to 112°]. O1 has 1 Cr at 1.69 Å and 3 Sr (1 at 2.67, 1 at 2.75 and 1 at 3.07 Å). O2 has 1 Cr at 1.68 Å and 2 Sr at 2.64 and 2.68 Å. O3 has 1 Cr at 1.67 Å and 2 Sr at 2.63 and 2.78 Å. O4 has 1 Cr at 1.67 Å and 2 Sr at 2.63 and 2.70 Å. The shortest Sr–Cr distance is 3.41 Å.", "Formation energy: −2.764 eV per atom, from fcc Sr (space group Fm-3m), antiferromagnetic bcc Cr (space group Im-3m) and O₂ molecules.", "Magnetism: no moments survive from a start with parallel spins.", "Band gap (vdW-DF2): 2.56 eV, indirect, from the zone-boundary point k = (0.5, 0, 0) to a point near k = (0.11, 0.12, 0.17). The least direct gap is 2.59 eV, at the zone-boundary point k = (0.5, 0, 0). Here k is in the reciprocal axes of the conventional cell."]}, "run_times": {"this_calculation": ["The learned potential PET-OMat, first guess at the structure, which DFT may not use (24 atoms): 11 s on 4 vCPUs (AMD EPYC).", "VASP, vdW-DF2 single point, 2 runs (24 atoms): 1.9 min (12 k-points, spin-polarised, light settings) and 2.8 min (60 k-points) on 32 vCPUs (AMD EPYC).", "The learned potential PET-OMat, finite-difference Hessian to precondition DFT's relaxation, 2 runs (24 atoms): 11 to 13 s each on 4 vCPUs (AMD EPYC).", "VASP, vdW-DF2 relaxation, 2 runs (24 atoms): 4.8 min (12 k-points, 5 steps) and 7.1 min (60 k-points, 3 steps) on 32 vCPUs (AMD EPYC).", "VASP, vdW-DF2 single point with band energies (24 atoms, 30 k-points, bands at 108 k-points): 6.6 min on 32 vCPUs (AMD EPYC).", "Together these used 12 vCPU-hours."]}}